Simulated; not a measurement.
{"formula": "Tl2Cu2UTe4", "space_group": "C2/m", "property": "band gap", "method": {"name": "HSE06, without phonons or spin–orbit coupling", "program": "dft", "known_error": "We have no test on such magnets, and in our tests on four magnetic dioxides of actinides HSE06 missed the measured gap by 0.3 eV on average."}, "notes": ["Whether the gap is direct is judged in the zone of the magnetic cell, which is twice as large as the crystal's primitive cell and folds its bands.", "Spin–orbit coupling, which is left out, may narrow this gap.", "In our tests on 202 insulators with thallium, it took 0.15 eV off the gap in the median, and up to 1.0.", "HSE06 with spin–orbit coupling isn't set up here for magnets.", "The remaining notes are on the crystal's structure and ground state.", "A partly filled 5f shell has several states in r²SCAN, and a calculation can end in one that is up to 0.1 eV per atom above the lowest, with another gap and another ranking of the magnetic orders. In our tests, r²SCAN's volumes for metals with moments on uranium ran from 4% too small to 7% too large.", "DFT can miss strong correlation in the 5f bands of uranium, so the real states at the Fermi level may be quite different.", "r²SCAN+rVV10 can give a metal moments that are too large, or that the real one lacks, and can choose the wrong order."], "caution": "The crystal's structure or ground state is in some doubt; see the notes after the results.", "structure": {"cell": {"a": 15.541, "b": 4.267, "c": 8.38, "beta": 109.6}, "sites": [["Tl", "4i", 0.1352, 0, 0.5611], ["Cu", "4i", 0.313, 0, 0.0038], ["U", "2a", 0, 0, 0], ["Te", "4i", 0.2051, 0, 0.1918], ["Te", "4i", 0.4746, 0, 0.2413]], "relaxed_in": "r²SCAN+rVV10", "starting_structure": "a calculated one from the Alexandria database"}, "values": {"band_gap_eV": 1.08, "gap_type": "indirect", "least_direct_gap_eV": 1.13, "band_gap_with_spin_orbit_eV": null}, "ground_state": {"method": "r²SCAN+rVV10", "program": "dft", "energy_above_hull_meV_per_atom": 7, "band_gap_eV": 0.0, "band_gap_with_spin_orbit_eV": 0.0, "magnetic_order": "antiferromagnetic"}, "notes_on_the_results": {"notes": ["The structure was relaxed as a metal's, since r²SCAN+rVV10 leaves it no gap.", "The remaining notes are on the crystal's structure and ground state.", "The ground state's moments on uranium are the spins alone, without the orbital moments that spin–orbit coupling brings. The real moments on uranium, and their order, may be quite different, and in many such metals they vanish."]}, "run_times": {"this_property": ["HSE06 single point with band energies, 2 runs (18 atoms, 30 k-points, bands at 9 k-points, spin-polarised): 39 to 46 min each on 32 vCPUs (Intel Xeon).", "PBEsol+U single point, 2 runs (18 atoms, 6 k-points, spin-polarised): 28 s to 5.4 min each on 4 vCPUs (Intel Xeon).", "PBEsol+U search for the lowest filling of the orbitals (18 atoms, 6 k-points, spin-polarised, light settings): 80 s on 4 vCPUs (Intel Xeon).", "Together these used 46 vCPU-hours."]}}